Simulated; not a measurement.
{"formula": "ScPdAs", "space_group": "Pnma", "property": "plasma frequency and Fermi velocity", "method": {"name": "r²SCAN", "program": "The DFT code and BoltzTraP2 26.3.1", "known_error": "In our tests on 28 metals, its plasma frequencies missed the measured ones by 13% in the median and were mostly too high, most of all in the magnets Fe and FeSn, at 1.7 and 2.6 times the measured."}, "caution": "Some of these results are doubtful; see the notes after them.", "values": {"plasma_frequency_eV": null, "rms_fermi_velocity_1e5_m_per_s": null, "resistivity_times_mean_free_path_1e-16_ohm_m2": null}, "structure": {"cell": {"a": 6.733, "b": 3.937, "c": 7.732}, "sites": [["Sc", "4c", 0.0383, 0.25, 0.1878], ["Pd", "4c", 0.1384, 0.25, 0.5624], ["As", "4c", 0.238, 0.25, 0.8765]], "relaxed_in": "r²SCAN", "starting_structure": "a calculated one from the Alexandria database"}, "ground_state": {"method": "r²SCAN", "program": "dft", "energy_above_hull_meV_per_atom": 0, "magnetic_order": "none"}, "notes_on_the_results": {"notes": ["BoltzTraP2 interpolated the bands from 8400 irreducible k-points. The sums over the Fermi surface are at 300 K, without spin–orbit coupling. The plasma frequency is Drude's, unscreened. All electrons are taken to have one mean free path λ, which isn't calculated. Correlations that make electrons heavier are left out. The figures below failed a check, so they are only a guide, and aren't given as values.", "The plasma frequency is 0.71 eV along b, 0.44 along c and 0.29 along a, with a root mean square of 0.51. The root-mean-square velocity is 2.91 × 10⁵ m/s. On their own k-mesh, these sums have 0.020 states per eV and atom at the Fermi level.", "The resistivity times λ is 328 × 10⁻¹⁶ Ω m² along b, 866 along c and 1600 along a, with a harmonic mean of 621. A product of over 999 isn't given as a value, since it is only rough, and the k-mesh's noise can make it far too low.", "These figures aren't settled: between the two densest k-meshes that were used, the lowest, the middle and the highest plasma frequency differ by 0.01, 0.05 and 0.04 eV, and their root mean square by 6%.", "The remaining notes are on the crystal's structure and ground state.", "The ground state's bands, in r²SCAN, touch or overlap only slightly, and that functional can close a real gap."]}, "run_times": {"this_property": ["r²SCAN single point with band energies, 19 runs (12 atoms, 224 k-points): from 13 s (bands at 75 k-points) to 79 s (bands at 1,050 k-points) on 16 vCPUs, summing to 10 min.", "BoltzTraP2, band interpolation and Boltzmann transport, 5 runs (12 atoms): from 2 s (3 bands, 75 irreducible k-points) to 2.1 min (4 bands, 3,150 irreducible k-points) on 4 vCPUs (AMD EPYC), summing to 2.4 min.", "BoltzTraP2, band interpolation and Boltzmann transport (12 atoms, 4 bands, 8,400 irreducible k-points): 3.9 min on 32 vCPUs (AMD EPYC).", "Together these used 5.0 vCPU-hours."]}}